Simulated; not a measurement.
{"formula": "SrSc2O4", "space_group": "Pnma", "property": "point defect", "of": {"defect": "Zr on Sc's site", "site": ["Sc", "4c", 0.0787, 0.25, 0.8939]}, "method": {"name": "r²SCAN supercell at one k-point, searched from several starting structures in PBEsol, corrected for its size, and set against HSE06's band edges", "program": "VASP 6.6.1, with our DFT code for the band edges and the permittivity, and pydefect 0.10.1 for the correction"}, "notes": ["Charges from +1 to −1 were calculated, in a supercell of 84 atoms whose images lie 9.6 Å apart. There, at one mean-value k-point, away from Γ, VASP relaxed eleven defect structures with PBEsol, and then, with r²SCAN, the best at each charge that the defect held. A relaxation stops, often at its first step in the second functional, once it is predicted to gain under 4 meV more in the first or 8 meV in the second, and that gain is counted. One that runs out of steps may have up to 50 meV left. The size correction (after Kumagai and Oba) uses a static permittivity of 16 to 21 by axis. Of two sites it is on the one that is lowest at a charge of +1, by 0.13 eV in PBEsol. Its other charges were started only there, and on another site its levels may differ.", "The remaining notes are on the crystal's structure and ground state.", "The gap in r²SCAN is typically 20 to 30% too narrow, by our tests."], "caution": "Some of these results are doubtful; see the notes after them.", "values": {"host_band_gap_eV": 5.15, "stable_charges": [1, 0], "further_charges_may_be_stable": true, "transition_levels": [{"charges": "+1/0", "above_valence_band_eV": null, "below_conduction_band_eV": null}], "formation_energy_with_fermi_level_at_valence_band_top_eV": {"+1": -4.0, "0": null}, "formation_energy_with_fermi_level_in_mid_gap_eV": -1.42, "growth_for_these_energies": {"favours_the_defect": "most", "chemical_potentials_from_elements_at_0_K_eV": {"Zr": -0.09, "Sc": -0.92}, "in_equilibrium_with": ["solid Sc₂O₃ from the Materials Project", "solid Zr₃O from the Materials Project", "solid SrZrO₃ from the Materials Project"]}, "unpaired_electrons": {"+1": 0, "0": 1}}, "structure": {"cell": {"a": 9.696, "b": 3.186, "c": 11.295}, "sites": [["Sr", "4c", 0.2447, 0.25, 0.1537], ["Sc", "4c", 0.0697, 0.25, 0.39], ["Sc", "4c", 0.0787, 0.25, 0.8939], ["O", "4c", 0.0745, 0.25, 0.5737], ["O", "4c", 0.2925, 0.25, 0.8403], ["O", "4c", 0.3835, 0.25, 0.5205], ["O", "4c", 0.4782, 0.25, 0.2834]], "relaxed_in": "r²SCAN", "starting_structure": "a calculated one from the Alexandria database"}, "ground_state": {"method": "r²SCAN", "program": "our DFT code", "energy_above_hull_meV_per_atom": 0, "magnetic_order": "none"}, "notes_on_the_results": {"notes": ["Aligned by the mean electrostatic potential, HSE06's valence-band top lies 0.71 eV below r²SCAN's, and its conduction-band bottom 0.43 eV above r²SCAN's, whose gap is 4.01 eV with the supercell's settings. Unless it is said below, a deep level stays put while those edges move, so its depth changes by that edge's shift.", "It isn't known whether the defect can turn negative.", "At a charge of +1, it has 6 O at 2.08 to 2.14 Å, where Sc had 6 O at 2.10 to 2.17 Å. At a charge of 0 the defect has the localised electron. 46% of its orbital is on one Zr, with 21% in all on two Sc nearby. The Zr's 6 bonds to O, of 2.08 to 2.14 Å, lengthen by between 0.01 and 0.07 Å.", "The following capture's numbers are only for information, and aren't settled, since the energy of one of its two charges isn't. At a charge of 0 the defect can capture a hole from the valence-band top, which frees 4.79 eV. The atoms then move, by 1.0 amu^½ Å in mass-weighted distance, and give 0.66 eV to phonons, so the emission peaks at 4.12 eV. Of that relaxation, 0.33 eV is the correction for the cell's size, mostly for the ions' polarisation beyond it. The motion and its forces are only those within the cell. By the forces that set off that motion, the phonons' mean energy is 72 meV, and so the Huang–Rhys factor is 9.2. That makes the band 0.52 eV wide at half its height in the cold, and 0.55 eV at 300 K. The two states' parabolas cross 6.4 eV up, which is the classical barrier to capture without light. Any error in HSE06's gap passes into these energies.", "Where Zr has a partly filled d or f shell, its levels are less sure, since r²SCAN misplaces such a shell. At a charge of −1 the extra electrons spread widely from each of the search's usual starting structures that settled in PBEsol, whose conduction band lies too low. So four distorted starting structures were relaxed again at a k-point where that band lies 0.66 eV higher. None gave a settled structure with those electrons localised in the gap. A DX centre isn't ruled out.", "At a charge of 0 the electron is loosely trapped. In our tests such ones came out up to 1.1 eV deeper than in HSE06, so that charge's energy and levels aren't settled.", "These numbers aren't settled, and are only for information. With the Fermi level at the valence-band top, the formation energy came out at 0.79 eV at a charge of 0. A localised carrier's energy is from an orbital of the distorted cell without it, and moves with its band edge from r²SCAN to HSE06. Counted from the valence-band top, the runs put the level (+1/0) at 4.79 eV.", "O₂ is taken as no richer than at 1000 K and 1 bar, and all else is at 0 K. With the Fermi level less than 4.00 eV above the valence-band top its energy is below zero, so it would form until it had pushed the Fermi level back.", "Only the nearest neighbours are listed, so longer bonds may be left out. HSE06 often makes so wide a gap too narrow, by a few tenths of an eV or, in the widest, by over 2 eV, so levels may lie further from one edge or both than is given, and one just inside the true gap may be missed. The edges' error also passes into the formation energies of charged states, and of those with a shallow or localised carrier.", "The remaining notes are on the crystal's structure and ground state.", "Only estimates put some other structures of this formula higher, so one may still be lower. They rest partly on a stored DFT result in ABINIT's r²SCAN, shifted by a fit to the scale of our DFT code's r²SCAN, and partly on a structure that a learned potential relaxed, and DFT didn't."], "on_the_method": {"known_error": "Twenty donors' levels were 0.15 eV from measured ones on average, but the seven deeper than 0.1 eV were 0.4 off and the worst 1.4; formation energies were 0.5 eV off for Schottky and Frenkel pairs, nearly all in halides, and a like calculation of neutral oxygen vacancies was 0.8 eV off."}}, "run_times": {"this_property": ["Our DFT code, r²SCAN single point (28 atoms, 24 k-points): 12 s on 4 vCPUs (AMD EPYC).", "Our DFT code, HSE06 single point with band energies (28 atoms, 24 k-points, bands at 1 k-point): 1.9 min on 16 vCPUs (AMD EPYC).", "Our DFT code, r²SCAN single point with band energies (28 atoms, 81 k-points, bands at 4 k-points): 7 s on 16 vCPUs (AMD EPYC).", "Our DFT code, r²SCAN DFPT Γ-point phonons, permittivity and Born charges with their ground state (28 atoms, 24 k-points, further k-points of its own for the field's response): 60 s on 16 vCPUs (AMD EPYC).", "pydefect, finite-size charge corrections, 18 runs: 2 to 8 s each on 4 vCPUs (AMD EPYC), summing to 62 s.", "Its runs, timed or not, include those on the perfect crystal, and any on an element, but not those behind its hull of competing phases."]}}